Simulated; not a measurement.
{"material": "amorphous Zn₀.₆Ti₀.₄O₁.₀₂N₀.₂₅ on 4H-SiC", "family": "amorphous insulators on GaN and silicon carbide", "design": {"channel": "4H-SiC", "host": "Zn", "guest": "Ti", "share": 0.4, "nitrogen": 0.2}, "what": "one periodic stack of amorphous Zn₀.₆Ti₀.₄O₁.₀₂N₀.₂₅ and 4H-SiC(0001), with two interfaces", "formula": "Ti20Zn30C120H24N14O61Si120", "method": "Quenched from the melt with the learned potential PET-MAD, and partly relaxed in r²SCAN with the channel's inner planes held. The barriers use this stack's line-up, HSE06 edges for the channel, and dielectric-dependent PBE0 edges for the vibrating glass. The channel is two mirrored halves, whose backs are capped with hydrogen and face each other across a gap.", "check_against_measurements": {"summary": "Barriers for holes were compared with 18 photoemission values from three groups, mostly of simple oxides on GaN. A change of insulator within one group's values was 0.63 eV off, against 1.03 eV for predicting no change, but among the metal oxides alone it was hardly better than predicting no change. Barriers for electrons failed the same check (1.6 eV off, no better than no change), and oxynitrides, the interface's own dipole and the other properties are unchecked.", "properties": {"barrier for holes": {"bar": "missed, with an error in a change of 0.63 eV, where 0.5 was allowed and predicting no change gives 1.03", "least_change_taken_as_resolved": "0.65 eV"}}, "failed": {"barrier for electrons": "an error in a change of 1.63 eV, against a bar of 0.50 and 1.60 for predicting no change"}}, "known_limit": "Against 12 measured cases on GaN and SiC, ten of this method's conduction edges were within about 0.8 eV, as often high as low. MgO's was about 3 eV too low, and that of an oxide of Al and Ti 1.5 eV too high. So a change in the barrier for electrons between insulators was no better than predicting none.", "caveats": ["By our own rule, a cell is partly crystallised if its cations' strongest Bragg peak is over half a perfect crystal's. Glassy ones have 0.15 to 0.4 of it, and some lie between.", "The hybrid's gaps of these glasses can miss those of real films by about 2 eV either way. Silica's is 9.9 eV against a measured 8.9 (Afanas'ev and Stesmans, 2000), and MgO's barriers on GaN are 2.3 eV for holes and 0.1 for electrons, against a measured 1.2 and 2.8 (Supardan and colleagues, 2019)."], "quench_ps": 14.4, "partly_crystallised": false, "strongest_bragg_peak_of_the_cations": 0.354, "barriers_ev": {"electrons": -0.895, "holes": 1.746}, "r2scan_gap_at_one_k_point_ev": 0.885, "largest_force_left_ev_angstrom": 0.591, "structure_from_learned_potential": {"lattice_angstrom": [[9.228, 5.328, 0.0], [-9.228, 5.328, 0.0], [0.0, 0.0, 47.081]], "sites_fractional": [["Si", 0.0005, 0.5019, 0.5814], ["Si", 0.17, 0.8363, 0.5828], ["Si", 0.0011, 0.0003, 0.5816], ["Si", 0.1702, 0.3369, 0.5823], ["Si", 0.3367, 0.6741, 0.5837], ["Si", 0.3337, 0.1727, 0.5819], ["Si", 0.502, 0.5047, 0.5832], ["Si", 0.6659, 0.8347, 0.5822], ["Si", 0.4992, 0.004, 0.5821], ["Si", 0.6687, 0.3378, 0.5818], ["Si", 0.8347, 0.6687, 0.5825], ["Si", 0.834, 0.1711, 0.5813], ["C", 0.1683, 0.6688, 0.5691], ["C", 0.3335, 0.0042, 0.5686], ["C", 0.1665, 0.1688, 0.5684], ["C", 0.3362, 0.5057, 0.5695], ["C", 0.5009, 0.8381, 0.5688], ["C", 0.5022, 0.3386, 0.5686], ["C", 0.6681, 0.6689, 0.5689], ["C", 0.8337, 0.0026, 0.5692], ["C", 0.6667, 0.1693, 0.5686], ["C", 0.8346, 0.5027, 0.5684], ["C", 0.0018, 0.8343, 0.5688], ["C", 0.0021, 0.3357, 0.5683], ["Si", 0.1671, 0.667, 0.529], ["Si", 0.3331, 0.0006, 0.5288], ["Si", 0.1667, 0.167, 0.5286], ["Si", 0.334, 0.5013, 0.5292], ["Si", 0.4998, 0.8339, 0.5289], ["Si", 0.5004, 0.3345, 0.5288], ["Si", 0.6666, 0.6666, 0.5289], ["Si", 0.8332, 0.0004, 0.5289], ["Si", 0.6663, 0.1669, 0.5286], ["Si", 0.8334, 0.5005, 0.5286], ["Si", 0.0004, 0.8333, 0.5288], ["Si", 0.0006, 0.3337, 0.5285], ["C", 0.1667, 0.5, 0.5153], ["C", 0.3333, 0.8333, 0.5153], ["C", 0.1667, 1.0, 0.5153], ["C", 0.3333, 0.3333, 0.5153], ["C", 0.5, 0.6667, 0.5153], ["C", 0.5, 0.1667, 0.5153], ["C", 0.6667, 0.5, 0.5153], ["C", 0.8333, 0.8333, 0.5153], ["C", 0.6667, 1.0, 0.5153], ["C", 0.8333, 0.3333, 0.5153], ["C", 0.0, 0.6667, 0.5153], ["C", 0.0, 0.1667, 0.5153], ["Si", 0.1667, 0.5, 0.4751], ["Si", 0.3333, 0.8333, 0.4751], ["Si", 0.1667, 1.0, 0.4751], ["Si", 0.3333, 0.3333, 0.4751], ["Si", 0.5, 0.6667, 0.4751], ["Si", 0.5, 0.1667, 0.4751], ["Si", 0.6667, 0.5, 0.4751], ["Si", 0.8333, 0.8333, 0.4751], ["Si", 0.6667, 1.0, 0.4751], ["Si", 0.8333, 0.3333, 0.4751], ["Si", 0.0, 0.6667, 0.4751], ["Si", 0.0, 0.1667, 0.4751], ["C", 0.1667, 0.6667, 0.4617], ["C", 0.3333, 0.0, 0.4617], ["C", 0.1667, 0.1667, 0.4617], ["C", 0.3333, 0.5, 0.4617], ["C", 0.5, 0.8333, 0.4617], ["C", 0.5, 0.3333, 0.4617], ["C", 0.6667, 0.6667, 0.4617], ["C", 0.8333, 0.0, 0.4617], ["C", 0.6667, 0.1667, 0.4617], ["C", 0.8333, 0.5, 0.4617], ["C", 0.0, 0.8333, 0.4617], ["C", 0.0, 0.3333, 0.4617], ["Si", 0.1667, 0.6667, 0.4216], ["Si", 0.3333, 0.0, 0.4216], ["Si", 0.1667, 0.1667, 0.4216], ["Si", 0.3333, 0.5, 0.4216], ["Si", 0.5, 0.8333, 0.4216], ["Si", 0.5, 0.3333, 0.4216], ["Si", 0.6667, 0.6667, 0.4216], ["Si", 0.8333, 0.0, 0.4216], ["Si", 0.6667, 0.1667, 0.4216], ["Si", 0.8333, 0.5, 0.4216], ["Si", 0.0, 0.8333, 0.4216], ["Si", 0.0, 0.3333, 0.4216], ["C", 1.0, 0.5, 0.4084], ["C", 0.1667, 0.8333, 0.4084], ["C", 0.0, 0.0, 0.4084], ["C", 0.1667, 0.3333, 0.4084], ["C", 0.3333, 0.6667, 0.4084], ["C", 0.3333, 0.1667, 0.4084], ["C", 0.5, 0.5, 0.4084], ["C", 0.6667, 0.8333, 0.4084], ["C", 0.5, 1.0, 0.4084], ["C", 0.6667, 0.3333, 0.4084], ["C", 0.8333, 0.6667, 0.4084], ["C", 0.8333, 0.1667, 0.4084], ["Si", 1.0, 0.5, 0.3681], ["Si", 0.1667, 0.8333, 0.3681], ["Si", 0.0, 0.0, 0.3681], ["Si", 0.1667, 0.3333, 0.3681], ["Si", 0.3333, 0.6667, 0.3681], ["Si", 0.3333, 0.1667, 0.3681], ["Si", 0.5, 0.5, 0.3681], ["Si", 0.6667, 0.8333, 0.3681], ["Si", 0.5, 1.0, 0.3681], ["Si", 0.6667, 0.3333, 0.3681], ["Si", 0.8333, 0.6667, 0.3681], ["Si", 0.8333, 0.1667, 0.3681], ["C", 0.1667, 0.6667, 0.3548], ["C", 0.3333, 0.0, 0.3548], ["C", 0.1667, 0.1667, 0.3548], ["C", 0.3333, 0.5, 0.3548], ["C", 0.5, 0.8333, 0.3548], ["C", 0.5, 0.3333, 0.3548], ["C", 0.6667, 0.6667, 0.3548], ["C", 0.8333, 0.0, 0.3548], ["C", 0.6667, 0.1667, 0.3548], ["C", 0.8333, 0.5, 0.3548], ["C", 0.0, 0.8333, 0.3548], ["C", 0.0, 0.3333, 0.3548], ["H", 0.1667, 0.6667, 0.332], ["H", 0.3333, 0.0, 0.332], ["H", 0.1667, 0.1667, 0.332], ["H", 0.3333, 0.5, 0.332], ["H", 0.5, 0.8333, 0.332], ["H", 0.5, 0.3333, 0.332], ["H", 0.6667, 0.6667, 0.332], ["H", 0.8333, 0.0, 0.332], ["H", 0.6667, 0.1667, 0.332], ["H", 0.8333, 0.5, 0.332], ["H", 0.0, 0.8333, 0.332], ["H", 0.0, 0.3333, 0.332], ["Si", 0.9995, 0.5004, 0.9973], ["Si", 0.168, 0.8372, 0.9997], ["Si", 0.9972, 0.0035, 0.9997], ["Si", 0.1711, 0.3391, 0.9991], ["Si", 0.332, 0.6681, 0.9986], ["Si", 0.3366, 0.1704, 0.9999], ["Si", 0.5013, 0.5022, 0.001], ["Si", 0.6678, 0.8402, 0.0013], ["Si", 0.4998, 0.0022, 1.0], ["Si", 0.6701, 0.3351, 0.9991], ["Si", 0.8343, 0.6664, 0.9998], ["Si", 0.833, 0.1673, 0.9999], ["C", 0.1653, 0.6676, 0.0121], ["C", 0.3343, 0.0028, 0.0136], ["C", 0.1678, 0.1693, 0.0125], ["C", 0.3353, 0.5041, 0.0137], ["C", 0.4974, 0.8347, 0.0136], ["C", 0.5028, 0.3359, 0.0133], ["C", 0.6687, 0.6701, 0.0134], ["C", 0.8348, 0.0038, 0.0145], ["C", 0.6667, 0.1675, 0.0134], ["C", 0.8356, 0.5012, 0.013], ["C", 1.0, 0.8363, 0.0128], ["C", 0.0015, 0.3359, 0.0122], ["Si", 0.1662, 0.6664, 0.0527], ["Si", 0.3336, 0.0004, 0.0534], ["Si", 0.1668, 0.1672, 0.053], ["Si", 0.3335, 0.5009, 0.0534], ["Si", 0.499, 0.8334, 0.0534], ["Si", 0.5006, 0.3335, 0.0533], ["Si", 0.6671, 0.6672, 0.0534], ["Si", 0.8339, 0.0009, 0.0538], ["Si", 0.6666, 0.1667, 0.0532], ["Si", 0.8341, 0.5, 0.053], ["Si", 1.0, 0.8339, 0.0531], ["Si", 0.0004, 0.3342, 0.0527], ["C", 0.1667, 0.5, 0.0667], ["C", 0.3333, 0.8333, 0.0667], ["C", 0.1667, 1.0, 0.0667], ["C", 0.3333, 0.3333, 0.0667], ["C", 0.5, 0.6667, 0.0667], ["C", 0.5, 0.1667, 0.0667], ["C", 0.6667, 0.5, 0.0667], ["C", 0.8333, 0.8333, 0.0667], ["C", 0.6667, 1.0, 0.0667], ["C", 0.8333, 0.3333, 0.0667], ["C", 0.0, 0.6667, 0.0667], ["C", 0.0, 0.1667, 0.0667], ["Si", 0.1667, 0.5, 0.107], ["Si", 0.3333, 0.8333, 0.107], ["Si", 0.1667, 1.0, 0.107], ["Si", 0.3333, 0.3333, 0.107], ["Si", 0.5, 0.6667, 0.107], ["Si", 0.5, 0.1667, 0.107], ["Si", 0.6667, 0.5, 0.107], ["Si", 0.8333, 0.8333, 0.107], ["Si", 0.6667, 1.0, 0.107], ["Si", 0.8333, 0.3333, 0.107], ["Si", 0.0, 0.6667, 0.107], ["Si", 0.0, 0.1667, 0.107], ["C", 0.1667, 0.6667, 0.1204], ["C", 0.3333, 0.0, 0.1204], ["C", 0.1667, 0.1667, 0.1204], ["C", 0.3333, 0.5, 0.1204], ["C", 0.5, 0.8333, 0.1204], ["C", 0.5, 0.3333, 0.1204], ["C", 0.6667, 0.6667, 0.1204], ["C", 0.8333, 0.0, 0.1204], ["C", 0.6667, 0.1667, 0.1204], ["C", 0.8333, 0.5, 0.1204], ["C", 0.0, 0.8333, 0.1204], ["C", 0.0, 0.3333, 0.1204], ["Si", 0.1667, 0.6667, 0.1604], ["Si", 0.3333, 0.0, 0.1604], ["Si", 0.1667, 0.1667, 0.1604], ["Si", 0.3333, 0.5, 0.1604], ["Si", 0.5, 0.8333, 0.1604], ["Si", 0.5, 0.3333, 0.1604], ["Si", 0.6667, 0.6667, 0.1604], ["Si", 0.8333, 0.0, 0.1604], ["Si", 0.6667, 0.1667, 0.1604], ["Si", 0.8333, 0.5, 0.1604], ["Si", 0.0, 0.8333, 0.1604], ["Si", 0.0, 0.3333, 0.1604], ["C", 1.0, 0.5, 0.1737], ["C", 0.1667, 0.8333, 0.1737], ["C", 0.0, 0.0, 0.1737], ["C", 0.1667, 0.3333, 0.1737], ["C", 0.3333, 0.6667, 0.1737], ["C", 0.3333, 0.1667, 0.1737], ["C", 0.5, 0.5, 0.1737], ["C", 0.6667, 0.8333, 0.1737], ["C", 0.5, 1.0, 0.1737], ["C", 0.6667, 0.3333, 0.1737], ["C", 0.8333, 0.6667, 0.1737], ["C", 0.8333, 0.1667, 0.1737], ["Si", 1.0, 0.5, 0.2139], ["Si", 0.1667, 0.8333, 0.2139], ["Si", 0.0, 0.0, 0.2139], ["Si", 0.1667, 0.3333, 0.2139], ["Si", 0.3333, 0.6667, 0.2139], ["Si", 0.3333, 0.1667, 0.2139], ["Si", 0.5, 0.5, 0.2139], ["Si", 0.6667, 0.8333, 0.2139], ["Si", 0.5, 1.0, 0.2139], ["Si", 0.6667, 0.3333, 0.2139], ["Si", 0.8333, 0.6667, 0.2139], ["Si", 0.8333, 0.1667, 0.2139], ["C", 0.1667, 0.6667, 0.2273], ["C", 0.3333, 0.0, 0.2273], ["C", 0.1667, 0.1667, 0.2273], ["C", 0.3333, 0.5, 0.2273], ["C", 0.5, 0.8333, 0.2273], ["C", 0.5, 0.3333, 0.2273], ["C", 0.6667, 0.6667, 0.2273], ["C", 0.8333, 0.0, 0.2273], ["C", 0.6667, 0.1667, 0.2273], ["C", 0.8333, 0.5, 0.2273], ["C", 0.0, 0.8333, 0.2273], ["C", 0.0, 0.3333, 0.2273], ["H", 0.1667, 0.6667, 0.25], ["H", 0.3333, 0.0, 0.25], ["H", 0.1667, 0.1667, 0.25], ["H", 0.3333, 0.5, 0.25], ["H", 0.5, 0.8333, 0.25], ["H", 0.5, 0.3333, 0.25], ["H", 0.6667, 0.6667, 0.25], ["H", 0.8333, 0.0, 0.25], ["H", 0.6667, 0.1667, 0.25], ["H", 0.8333, 0.5, 0.25], ["H", 0.0, 0.8333, 0.25], ["H", 0.0, 0.3333, 0.25], ["N", 0.1804, 0.8372, 0.6193], ["O", 0.5291, 0.8585, 0.6656], ["N", 0.3054, 0.2448, 0.857], ["O", 0.5211, 0.6739, 0.9235], ["O", 0.5703, 0.906, 0.81], ["Zn", 0.2425, 0.267, 0.7256], ["Zn", 0.327, 0.3621, 0.8219], ["Ti", 0.5343, 0.8965, 0.888], ["O", 0.3623, 0.5282, 0.6635], ["O", 0.5658, 0.1509, 0.8001], ["O", 0.5024, 0.2531, 0.9055], ["O", 0.0034, 0.9627, 0.8605], ["Ti", 0.6729, 0.3802, 0.8832], ["Zn", 0.202, 0.7388, 0.935], ["N", 0.9788, 0.5425, 0.7159], ["O", 0.1967, 0.3627, 0.965], ["O", 0.0457, 0.7292, 0.9127], ["Ti", 0.0081, 0.2268, 0.6907], ["O", 0.0295, 0.7038, 0.7937], ["O", 0.853, 0.5028, 0.6663], ["O", 0.6703, 0.6838, 0.6647], ["O", 0.1124, 0.1987, 0.8142], ["Zn", 0.8855, 0.7311, 0.8068], ["O", 0.4954, 0.9976, 0.9646], ["Zn", 0.03, 0.416, 0.7399], ["O", 0.7392, 0.5199, 0.7938], ["N", 0.7685, 0.7989, 0.8196], ["O", 0.3416, 0.168, 0.9652], ["Zn", 0.9487, 0.2096, 0.7999], ["O", 0.8112, 0.4089, 0.9101], ["Zn", 0.9096, 0.5028, 0.7861], ["Zn", 0.5137, 0.192, 0.9444], ["Ti", 0.3259, 0.3407, 0.6439], ["O", 0.1975, 0.6956, 0.6718], ["Ti", 0.8164, 0.3654, 0.7008], ["O", 0.9918, 0.4874, 0.6163], ["O", 0.7177, 0.9034, 0.7116], ["Ti", 0.6596, 0.024, 0.6883], ["Zn", 0.555, 0.7581, 0.7317], ["O", 0.3746, 0.0341, 0.6654], ["Zn", 0.6679, 0.6933, 0.8951], ["O", 0.5166, 0.0084, 0.8614], ["Ti", 0.4848, 0.1804, 0.6375], ["O", 0.676, 0.3307, 0.9649], ["Zn", 0.0145, 0.8752, 0.897], ["O", 0.977, 0.3759, 0.7785], ["Ti", 0.5079, 0.8381, 0.9458], ["O", 0.8155, 0.1224, 0.8338], ["O", 0.6556, 0.9846, 0.9176], ["Zn", 0.8885, 0.3157, 0.9363], ["Ti", 0.6344, 0.0955, 0.8315], ["O", 0.8783, 0.0617, 0.6688], ["Zn", 0.3776, 0.7122, 0.8161], ["O", 0.8342, 0.8559, 0.9159], ["Zn", 0.6834, 0.5249, 0.6436], ["Zn", 0.8676, 0.06, 0.7368], ["O", 0.8394, 0.1872, 0.6165], ["Zn", 0.6938, 0.7047, 0.9485], ["O", 0.0075, 0.8358, 0.6787], ["O", 0.501, 0.5047, 0.966], ["O", 0.3634, 0.7128, 0.7281], ["O", 0.833, 0.1606, 0.9655], ["Ti", 0.3553, 0.5032, 0.9433], ["Zn", 0.8246, 0.8596, 0.6812], ["O", 0.6129, 0.7072, 0.7656], ["O", 0.694, 0.2087, 0.6686], ["Zn", 0.2193, 0.8002, 0.8071], ["Ti", 0.3227, 0.2413, 0.8958], ["N", 0.3445, 0.6934, 0.6203], ["Ti", 0.5301, 0.7078, 0.6454], ["O", 0.9971, 0.9923, 0.6163], ["O", 0.9397, 0.1786, 0.9167], ["O", 0.6535, 0.8233, 0.6164], ["O", 0.6495, 0.3403, 0.7153], ["Zn", 0.5521, 0.518, 0.7806], ["Ti", 0.8331, 0.3372, 0.6384], ["N", 0.1766, 0.3349, 0.6186], ["O", 0.0456, 0.0972, 0.717], ["Zn", 0.1622, 0.0121, 0.9482], ["O", 0.3317, 0.1611, 0.7153], ["Ti", 0.4926, 0.1831, 0.6978], ["O", 0.6759, 0.2921, 0.8484], ["O", 0.9913, 0.0098, 0.9647], ["N", 0.333, 0.6698, 0.9614], ["O", 0.503, 0.5103, 0.6185], ["Zn", 0.3819, 0.8952, 0.7357], ["Ti", 0.1551, 0.0911, 0.8382], ["Zn", 0.1616, 0.0376, 0.6888], ["O", 0.6256, 0.8153, 0.8682], ["O", 0.3226, 0.9794, 0.7626], ["N", 0.6616, 0.5398, 0.8727], ["O", 0.1845, 0.2151, 0.6692], ["Ti", 0.6953, 0.8632, 0.7918], ["O", 0.8257, 0.6571, 0.9651], ["Ti", 0.3245, 0.8433, 0.6415], ["O", 0.3774, 0.8152, 0.9108], ["Zn", 0.6132, 0.6322, 0.8421], ["Zn", 0.1768, 0.5078, 0.6367], ["N", 0.6721, 0.8586, 0.9656], ["Zn", 0.8988, 0.58, 0.9355], ["Zn", 0.822, 0.9506, 0.8497], ["O", 0.1757, 0.396, 0.7168], ["O", 0.3132, 0.3943, 0.9117], ["O", 0.4873, 0.0114, 0.6171], ["Zn", 0.2832, 0.5859, 0.6961], ["O", 0.9943, 0.4976, 0.9623], ["N", 0.6781, 0.3364, 0.6184], ["Zn", 0.6098, 0.3528, 0.8155], ["O", 0.4975, 0.3199, 0.6642], ["O", 0.4406, 0.5708, 0.819], ["Ti", 0.3834, 0.1157, 0.7894], ["O", 0.1877, 0.0649, 0.9093], ["Zn", 0.0095, 0.8346, 0.6346], ["Ti", 0.8471, 0.023, 0.9362], ["O", 0.8389, 0.6698, 0.6171], ["N", 0.3469, 0.1979, 0.6179], ["O", 0.1695, 0.8482, 0.9653], ["N", 0.5327, 0.037, 0.7114], ["N", 0.4273, 0.3141, 0.7898], ["O", 0.2447, 0.0054, 0.8168], ["N", 0.8633, 0.2238, 0.7152], ["Ti", 0.017, 0.6536, 0.6844], ["O", 0.8385, 0.0311, 0.7756], ["Zn", 0.0012, 0.1571, 0.6342], ["O", 0.005, 0.3626, 0.6651]]}, "structure_after_r2scan": {"lattice_angstrom": [[9.228, 5.328, 0.0], [-9.228, 5.328, 0.0], [0.0, 0.0, 47.081]], "sites_fractional": [["Si", 0.9983, 0.4979, 0.5814], ["Si", 0.1682, 0.832, 0.5825], ["Si", 0.9998, 0.9962, 0.5816], ["Si", 0.1681, 0.3325, 0.5821], ["Si", 0.3349, 0.6698, 0.5834], ["Si", 0.3327, 0.1691, 0.5817], ["Si", 0.5, 0.5011, 0.5828], ["Si", 0.6647, 0.8313, 0.5821], ["Si", 0.4974, 0.0001, 0.5823], ["Si", 0.6667, 0.3339, 0.5819], ["Si", 0.8326, 0.665, 0.5823], ["Si", 0.8321, 0.1673, 0.581], ["C", 0.1664, 0.6649, 0.5692], ["C", 0.3324, 0.0008, 0.5688], ["C", 0.1651, 0.1651, 0.5685], ["C", 0.3342, 0.5017, 0.5695], ["C", 0.4999, 0.8351, 0.569], ["C", 0.5008, 0.3355, 0.5687], ["C", 0.6665, 0.6658, 0.5689], ["C", 0.8327, 0.9994, 0.5694], ["C", 0.6647, 0.1657, 0.5689], ["C", 0.8329, 0.4994, 0.5686], ["C", 0.0002, 0.8308, 0.5689], ["C", 0.0006, 0.3325, 0.5684], ["Si", 0.1667, 0.6662, 0.5289], ["Si", 0.3329, 0.0001, 0.5287], ["Si", 0.1665, 0.1664, 0.5286], ["Si", 0.3336, 0.5006, 0.5291], ["Si", 0.4997, 0.8335, 0.5289], ["Si", 0.5004, 0.3341, 0.5287], ["Si", 0.6664, 0.6661, 0.5288], ["Si", 0.8331, 0.9998, 0.5288], ["Si", 0.6659, 0.1662, 0.5286], ["Si", 0.8331, 0.4999, 0.5286], ["Si", 0.0002, 0.8327, 0.5287], ["Si", 0.0005, 0.3333, 0.5285], ["C", 0.1667, 0.5, 0.5153], ["C", 0.3333, 0.8333, 0.5153], ["C", 0.1667, 1.0, 0.5153], ["C", 0.3333, 0.3333, 0.5153], ["C", 0.5, 0.6667, 0.5153], ["C", 0.5, 0.1667, 0.5153], ["C", 0.6667, 0.5, 0.5153], ["C", 0.8333, 0.8333, 0.5153], ["C", 0.6667, 1.0, 0.5153], ["C", 0.8333, 0.3333, 0.5153], ["C", 0.0, 0.6667, 0.5153], ["C", 0.0, 0.1667, 0.5153], ["Si", 0.1667, 0.5, 0.4751], ["Si", 0.3333, 0.8333, 0.4751], ["Si", 0.1667, 1.0, 0.4751], ["Si", 0.3333, 0.3333, 0.4751], ["Si", 0.5, 0.6667, 0.4751], ["Si", 0.5, 0.1667, 0.4751], ["Si", 0.6667, 0.5, 0.4751], ["Si", 0.8333, 0.8333, 0.4751], ["Si", 0.6667, 1.0, 0.4751], ["Si", 0.8333, 0.3333, 0.4751], ["Si", 0.0, 0.6667, 0.4751], ["Si", 0.0, 0.1667, 0.4751], ["C", 0.1667, 0.6667, 0.4617], ["C", 0.3333, 0.0, 0.4617], ["C", 0.1667, 0.1667, 0.4617], ["C", 0.3333, 0.5, 0.4617], ["C", 0.5, 0.8333, 0.4617], ["C", 0.5, 0.3333, 0.4617], ["C", 0.6667, 0.6667, 0.4617], ["C", 0.8333, 0.0, 0.4617], ["C", 0.6667, 0.1667, 0.4617], ["C", 0.8333, 0.5, 0.4617], ["C", 0.0, 0.8333, 0.4617], ["C", 0.0, 0.3333, 0.4617], ["Si", 0.1667, 0.6667, 0.4216], ["Si", 0.3333, 0.0, 0.4216], ["Si", 0.1667, 0.1667, 0.4216], ["Si", 0.3333, 0.5, 0.4216], ["Si", 0.5, 0.8333, 0.4216], ["Si", 0.5, 0.3333, 0.4216], ["Si", 0.6667, 0.6667, 0.4216], ["Si", 0.8333, 0.0, 0.4216], ["Si", 0.6667, 0.1667, 0.4216], ["Si", 0.8333, 0.5, 0.4216], ["Si", 0.0, 0.8333, 0.4216], ["Si", 0.0, 0.3333, 0.4216], ["C", 1.0, 0.5, 0.4084], ["C", 0.1667, 0.8333, 0.4084], ["C", 0.0, 0.0, 0.4084], ["C", 0.1667, 0.3333, 0.4084], ["C", 0.3333, 0.6667, 0.4084], ["C", 0.3333, 0.1667, 0.4084], ["C", 0.5, 0.5, 0.4084], ["C", 0.6667, 0.8333, 0.4084], ["C", 0.5, 1.0, 0.4084], ["C", 0.6667, 0.3333, 0.4084], ["C", 0.8333, 0.6667, 0.4084], ["C", 0.8333, 0.1667, 0.4084], ["Si", 1.0, 0.5, 0.3681], ["Si", 0.1667, 0.8333, 0.3681], ["Si", 0.0, 0.0, 0.3681], ["Si", 0.1667, 0.3333, 0.3681], ["Si", 0.3333, 0.6667, 0.3681], ["Si", 0.3333, 0.1667, 0.3681], ["Si", 0.5, 0.5, 0.3681], ["Si", 0.6667, 0.8333, 0.3681], ["Si", 0.5, 1.0, 0.3681], ["Si", 0.6667, 0.3333, 0.3681], ["Si", 0.8333, 0.6667, 0.3681], ["Si", 0.8333, 0.1667, 0.3681], ["C", 0.1667, 0.6667, 0.3548], ["C", 0.3333, 0.0, 0.3548], ["C", 0.1667, 0.1667, 0.3548], ["C", 0.3333, 0.5, 0.3548], ["C", 0.5, 0.8333, 0.3548], ["C", 0.5, 0.3333, 0.3548], ["C", 0.6667, 0.6667, 0.3548], ["C", 0.8333, 0.0, 0.3548], ["C", 0.6667, 0.1667, 0.3548], ["C", 0.8333, 0.5, 0.3548], ["C", 0.0, 0.8333, 0.3548], ["C", 0.0, 0.3333, 0.3548], ["H", 0.1667, 0.6667, 0.332], ["H", 0.3333, 0.0, 0.332], ["H", 0.1667, 0.1667, 0.332], ["H", 0.3333, 0.5, 0.332], ["H", 0.5, 0.8333, 0.332], ["H", 0.5, 0.3333, 0.332], ["H", 0.6667, 0.6667, 0.332], ["H", 0.8333, 0.0, 0.332], ["H", 0.6667, 0.1667, 0.332], ["H", 0.8333, 0.5, 0.332], ["H", 0.0, 0.8333, 0.332], ["H", 0.0, 0.3333, 0.332], ["Si", 0.9983, 0.4972, 0.998], ["Si", 0.1666, 0.8341, 1.0], ["Si", 0.9957, 0.0002, 0.9999], ["Si", 0.1697, 0.3365, 0.9994], ["Si", 0.3304, 0.6649, 0.9991], ["Si", 0.3345, 0.1679, 0.0001], ["Si", 0.5001, 0.5003, 0.0011], ["Si", 0.6668, 0.8374, 0.0012], ["Si", 0.4988, 0.0015, 0.0008], ["Si", 0.6691, 0.3343, 0.9994], ["Si", 0.833, 0.6641, 1.0], ["Si", 0.8315, 0.1638, 0.9999], ["C", 0.1642, 0.6651, 0.0122], ["C", 0.3328, 0.0008, 0.0137], ["C", 0.166, 0.1671, 0.0124], ["C", 0.3342, 0.5015, 0.0138], ["C", 0.4968, 0.8331, 0.0134], ["C", 0.5012, 0.3342, 0.0132], ["C", 0.6674, 0.6679, 0.0132], ["C", 0.8332, 0.0009, 0.0143], ["C", 0.6665, 0.1666, 0.0134], ["C", 0.8349, 0.4996, 0.0131], ["C", 0.9989, 0.8338, 0.0128], ["C", 0.0002, 0.3328, 0.0122], ["Si", 0.166, 0.666, 0.0529], ["Si", 0.3333, 0.0001, 0.0535], ["Si", 0.1664, 0.1667, 0.053], ["Si", 0.3333, 0.5004, 0.0535], ["Si", 0.4989, 0.833, 0.0535], ["Si", 0.5003, 0.3333, 0.0533], ["Si", 0.6669, 0.6668, 0.0535], ["Si", 0.8335, 0.0003, 0.0538], ["Si", 0.6667, 0.1667, 0.0533], ["Si", 0.8339, 0.4998, 0.0531], ["Si", 0.9997, 0.8333, 0.0531], ["Si", 0.0, 0.3334, 0.0528], ["C", 0.1667, 0.5, 0.0667], ["C", 0.3333, 0.8333, 0.0667], ["C", 0.1667, 1.0, 0.0667], ["C", 0.3333, 0.3333, 0.0667], ["C", 0.5, 0.6667, 0.0667], ["C", 0.5, 0.1667, 0.0667], ["C", 0.6667, 0.5, 0.0667], ["C", 0.8333, 0.8333, 0.0667], ["C", 0.6667, 1.0, 0.0667], ["C", 0.8333, 0.3333, 0.0667], ["C", 0.0, 0.6667, 0.0667], ["C", 0.0, 0.1667, 0.0667], ["Si", 0.1667, 0.5, 0.107], ["Si", 0.3333, 0.8333, 0.107], ["Si", 0.1667, 1.0, 0.107], ["Si", 0.3333, 0.3333, 0.107], ["Si", 0.5, 0.6667, 0.107], ["Si", 0.5, 0.1667, 0.107], ["Si", 0.6667, 0.5, 0.107], ["Si", 0.8333, 0.8333, 0.107], ["Si", 0.6667, 1.0, 0.107], ["Si", 0.8333, 0.3333, 0.107], ["Si", 0.0, 0.6667, 0.107], ["Si", 0.0, 0.1667, 0.107], ["C", 0.1667, 0.6667, 0.1204], ["C", 0.3333, 0.0, 0.1204], ["C", 0.1667, 0.1667, 0.1204], ["C", 0.3333, 0.5, 0.1204], ["C", 0.5, 0.8333, 0.1204], ["C", 0.5, 0.3333, 0.1204], ["C", 0.6667, 0.6667, 0.1204], ["C", 0.8333, 0.0, 0.1204], ["C", 0.6667, 0.1667, 0.1204], ["C", 0.8333, 0.5, 0.1204], ["C", 0.0, 0.8333, 0.1204], ["C", 0.0, 0.3333, 0.1204], ["Si", 0.1667, 0.6667, 0.1604], ["Si", 0.3333, 0.0, 0.1604], ["Si", 0.1667, 0.1667, 0.1604], ["Si", 0.3333, 0.5, 0.1604], ["Si", 0.5, 0.8333, 0.1604], ["Si", 0.5, 0.3333, 0.1604], ["Si", 0.6667, 0.6667, 0.1604], ["Si", 0.8333, 0.0, 0.1604], ["Si", 0.6667, 0.1667, 0.1604], ["Si", 0.8333, 0.5, 0.1604], ["Si", 0.0, 0.8333, 0.1604], ["Si", 0.0, 0.3333, 0.1604], ["C", 1.0, 0.5, 0.1737], ["C", 0.1667, 0.8333, 0.1737], ["C", 0.0, 0.0, 0.1737], ["C", 0.1667, 0.3333, 0.1737], ["C", 0.3333, 0.6667, 0.1737], ["C", 0.3333, 0.1667, 0.1737], ["C", 0.5, 0.5, 0.1737], ["C", 0.6667, 0.8333, 0.1737], ["C", 0.5, 1.0, 0.1737], ["C", 0.6667, 0.3333, 0.1737], ["C", 0.8333, 0.6667, 0.1737], ["C", 0.8333, 0.1667, 0.1737], ["Si", 1.0, 0.5, 0.2139], ["Si", 0.1667, 0.8333, 0.2139], ["Si", 0.0, 0.0, 0.2139], ["Si", 0.1667, 0.3333, 0.2139], ["Si", 0.3333, 0.6667, 0.2139], ["Si", 0.3333, 0.1667, 0.2139], ["Si", 0.5, 0.5, 0.2139], ["Si", 0.6667, 0.8333, 0.2139], ["Si", 0.5, 1.0, 0.2139], ["Si", 0.6667, 0.3333, 0.2139], ["Si", 0.8333, 0.6667, 0.2139], ["Si", 0.8333, 0.1667, 0.2139], ["C", 0.1667, 0.6667, 0.2273], ["C", 0.3333, 0.0, 0.2273], ["C", 0.1667, 0.1667, 0.2273], ["C", 0.3333, 0.5, 0.2273], ["C", 0.5, 0.8333, 0.2273], ["C", 0.5, 0.3333, 0.2273], ["C", 0.6667, 0.6667, 0.2273], ["C", 0.8333, 0.0, 0.2273], ["C", 0.6667, 0.1667, 0.2273], ["C", 0.8333, 0.5, 0.2273], ["C", 0.0, 0.8333, 0.2273], ["C", 0.0, 0.3333, 0.2273], ["H", 0.1667, 0.6667, 0.25], ["H", 0.3333, 0.0, 0.25], ["H", 0.1667, 0.1667, 0.25], ["H", 0.3333, 0.5, 0.25], ["H", 0.5, 0.8333, 0.25], ["H", 0.5, 0.3333, 0.25], ["H", 0.6667, 0.6667, 0.25], ["H", 0.8333, 0.0, 0.25], ["H", 0.6667, 0.1667, 0.25], ["H", 0.8333, 0.5, 0.25], ["H", 0.0, 0.8333, 0.25], ["H", 0.0, 0.3333, 0.25], ["N", 0.1778, 0.8295, 0.6192], ["O", 0.5289, 0.8487, 0.6654], ["N", 0.2965, 0.209, 0.8576], ["O", 0.5127, 0.6703, 0.9196], ["O", 0.5539, 0.8615, 0.8014], ["Zn", 0.2413, 0.2502, 0.7219], ["Zn", 0.3127, 0.3211, 0.8208], ["Ti", 0.526, 0.8409, 0.8904], ["O", 0.3605, 0.5189, 0.6633], ["O", 0.5599, 0.1162, 0.8008], ["O", 0.4958, 0.2285, 0.9065], ["O", 0.994, 0.9215, 0.8595], ["Ti", 0.6681, 0.3463, 0.8852], ["Zn", 0.1934, 0.7188, 0.9368], ["N", 0.9811, 0.528, 0.7169], ["O", 0.1962, 0.3605, 0.9649], ["O", 0.0372, 0.7022, 0.9135], ["Ti", 0.007, 0.2105, 0.6899], ["O", 0.0356, 0.6519, 0.8042], ["O", 0.8536, 0.4902, 0.667], ["O", 0.665, 0.6696, 0.6646], ["O", 0.1065, 0.1592, 0.8132], ["Zn", 0.8783, 0.6772, 0.8122], ["O", 0.4946, 0.997, 0.9651], ["Zn", 0.0245, 0.3892, 0.7394], ["O", 0.7489, 0.4759, 0.7956], ["N", 0.751, 0.7464, 0.8173], ["O", 0.3377, 0.1644, 0.9653], ["Zn", 0.9401, 0.164, 0.7991], ["O", 0.8072, 0.3864, 0.9114], ["Zn", 0.9143, 0.4568, 0.7892], ["Zn", 0.5117, 0.1843, 0.9464], ["Ti", 0.3212, 0.3351, 0.6434], ["O", 0.1961, 0.6841, 0.6722], ["Ti", 0.8197, 0.3506, 0.7008], ["O", 0.9875, 0.4804, 0.6166], ["O", 0.7162, 0.8848, 0.7106], ["Ti", 0.6609, 0.0119, 0.6879], ["Zn", 0.5593, 0.7236, 0.7282], ["O", 0.3579, 0.0217, 0.6667], ["Zn", 0.6722, 0.663, 0.8957], ["O", 0.5037, 0.9365, 0.8581], ["Ti", 0.4785, 0.1709, 0.6384], ["O", 0.675, 0.3323, 0.9651], ["Zn", 0.0107, 0.8516, 0.8984], ["O", 0.9841, 0.3383, 0.7787], ["Ti", 0.503, 0.8393, 0.9473], ["O", 0.7999, 0.0713, 0.8319], ["O", 0.6534, 0.9638, 0.9158], ["Zn", 0.8973, 0.3065, 0.9374], ["Ti", 0.627, 0.0633, 0.8333], ["O", 0.8762, 0.0479, 0.6678], ["Zn", 0.426, 0.6945, 0.8188], ["O", 0.8303, 0.8378, 0.9158], ["Zn", 0.6794, 0.5132, 0.6424], ["Zn", 0.8698, 0.038, 0.7354], ["O", 0.8355, 0.1813, 0.6164], ["Zn", 0.6858, 0.6958, 0.9485], ["O", 0.0054, 0.8213, 0.6783], ["O", 0.4998, 0.5065, 0.9655], ["O", 0.3697, 0.688, 0.7282], ["O", 0.8281, 0.15, 0.9654], ["Ti", 0.3503, 0.4947, 0.9429], ["Zn", 0.8265, 0.8464, 0.6796], ["O", 0.6181, 0.6619, 0.7617], ["O", 0.6929, 0.1967, 0.6688], ["Zn", 0.2014, 0.8099, 0.7934], ["Ti", 0.318, 0.2209, 0.8967], ["N", 0.3425, 0.6857, 0.6203], ["Ti", 0.5294, 0.6994, 0.6447], ["O", 0.9978, 0.9867, 0.6164], ["O", 0.9417, 0.1666, 0.9175], ["O", 0.6525, 0.8173, 0.6165], ["O", 0.6555, 0.3284, 0.7166], ["Zn", 0.5789, 0.4793, 0.7759], ["Ti", 0.8287, 0.3299, 0.6382], ["N", 0.1725, 0.3272, 0.6189], ["O", 0.0457, 0.0781, 0.7151], ["Zn", 0.1593, 0.0044, 0.9491], ["O", 0.3412, 0.1505, 0.7191], ["Ti", 0.4961, 0.1753, 0.6991], ["O", 0.6649, 0.2442, 0.8508], ["O", 0.9869, 0.0017, 0.9647], ["N", 0.3338, 0.6651, 0.9616], ["O", 0.4984, 0.5036, 0.6184], ["Zn", 0.3917, 0.8729, 0.7335], ["Ti", 0.1484, 0.0569, 0.8387], ["Zn", 0.1763, 0.025, 0.6853], ["O", 0.6187, 0.767, 0.8662], ["O", 0.315, 0.9333, 0.7634], ["N", 0.6607, 0.5056, 0.8731], ["O", 0.1913, 0.2092, 0.6705], ["Ti", 0.6942, 0.8191, 0.7877], ["O", 0.8219, 0.6524, 0.9652], ["Ti", 0.3187, 0.8324, 0.6411], ["O", 0.3724, 0.8068, 0.9119], ["Zn", 0.5953, 0.5866, 0.8433], ["Zn", 0.1734, 0.5012, 0.6366], ["N", 0.6677, 0.8514, 0.965], ["Zn", 0.8865, 0.561, 0.9375], ["Zn", 0.8087, 0.9007, 0.8478], ["O", 0.1723, 0.3784, 0.716], ["O", 0.316, 0.3785, 0.9121], ["O", 0.4829, 0.0041, 0.6177], ["Zn", 0.2776, 0.5683, 0.6957], ["O", 0.9952, 0.4907, 0.9627], ["N", 0.6726, 0.3296, 0.6191], ["Zn", 0.6056, 0.3218, 0.8194], ["O", 0.4962, 0.308, 0.6656], ["O", 0.4014, 0.5216, 0.8269], ["Ti", 0.3915, 0.0985, 0.7879], ["O", 0.179, 0.0466, 0.9096], ["Zn", 0.0059, 0.8249, 0.6343], ["Ti", 0.8447, 0.0084, 0.9363], ["O", 0.8356, 0.6631, 0.6171], ["N", 0.3458, 0.1917, 0.6181], ["O", 0.169, 0.8417, 0.9654], ["N", 0.5334, 0.0251, 0.7112], ["N", 0.4395, 0.2946, 0.7916], ["O", 0.2519, 0.9904, 0.815], ["N", 0.8602, 0.2037, 0.7151], ["Ti", 0.0148, 0.6397, 0.6852], ["O", 0.8419, 0.9886, 0.774], ["Zn", 0.9929, 0.1483, 0.6332], ["O", 0.0001, 0.3477, 0.6655]]}, "definitions": "The barrier for holes is the channel's valence edge less the insulator's, and that for electrons is the insulator's conduction edge less the channel's. By our own rule, the glass's valence edge passes over one filled level for every 20 anions, which in oxides usually puts it 0.2 to 0.7 eV under the highest, and with nitrogen can put it further. Its conduction edge passes over up to as many empty levels that are spread over fewer than ten atoms.", "run_times": ["r²SCAN and HSE06 on the channel's crystal (8 atoms): 8 s on 16 vCPUs (Intel Xeon).", "melt, quench and vibrations of the glass with PET-MAD, 6 runs (125 atoms): 2,116 to 4,149 s each on 4 vCPUs (AMD EPYC).", "r²SCAN relaxation of the glass in the DFT code, 6 runs (125 atoms): 330 to 1,389 s each on 16 vCPUs (AMD EPYC, Intel Xeon).", "levels of the glass in the DFT code, once with HSE06 and twice with dielectric-dependent PBE0, 6 runs (125 atoms): 456 to 1,159 s each on 16 vCPUs (AMD EPYC, Intel Xeon).", "melt and quench of the insulator on the channel with PET-MAD, 10 runs (293 atoms): 778 to 2,453 s each on 16 vCPUs (AMD EPYC, Intel Xeon).", "r²SCAN relaxation of the stack in the DFT code, 10 runs (389 atoms): 245 to 793 s each on 16 vCPUs (AMD EPYC, Intel Xeon)."]}